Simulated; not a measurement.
{"formula": "CrThO4(IO3)2", "space_group": "P2_12_12_1", "property": "refractive index and optical absorption", "method": {"name": "r²SCAN by independent particles, moved to HSE06's gap, without excitons, local fields, phonons or spin–orbit coupling", "program": "dft", "known_error": "In our tests on 54 crystals with direct gaps over 1.2 eV, it missed the refractive index measured below the gap by 3% on average, while Abbe numbers were about a quarter too high, and absorption near the edge was often only half the measured."}, "notes": ["If p, d or f levels of I form a band edge, spin–orbit coupling mixes them, which can brighten a weak or forbidden transition, though not one that parity forbids.", "The chromate ion also absorbs light below this gap, by an excitation within the ion, so the gap is no edge of absorption. The onsets and the Abbe number are then too high, and the index too low.", "The onsets share the error of HSE06's gap. We have no test on chromates, and in our tests on 35 oxides of other early transition metals with wide gaps, HSE06 lay 1.0 eV above the measured edge of absorption on average.", "Coordinates of k are in the reciprocal axes of the conventional cell.", "The remaining notes are on the crystal's structure and ground state.", "In a chromate or an alkali metal's vanadate, the gap in r²SCAN can be too wide, as four were by 15 to 23% in our tests."], "structure": {"cell": {"a": 7.5, "b": 9.347, "c": 11.989}, "sites": [["Cr", "4a", 0.1906, 0.053, 0.1978], ["Th", "4a", 0.2174, 0.5221, 0.6747], ["I", "4a", 0.1482, 0.7605, 0.9553], ["I", "4a", 0.2178, 0.232, 0.9184], ["O", "4a", 0.0121, 0.6758, 0.5744], ["O", "4a", 0.0062, 0.9757, 0.245], ["O", "4a", 0.068, 0.3515, 0.5517], ["O", "4a", 0.0813, 0.6512, 0.0724], ["O", "4a", 0.1191, 0.634, 0.8407], ["O", "4a", 0.1449, 0.974, 0.7874], ["O", "4a", 0.1579, 0.2251, 0.1835], ["O", "4a", 0.178, 0.3942, 0.9957], ["O", "4a", 0.2171, 0.3095, 0.7808], ["O", "4a", 0.2411, 0.9893, 0.0763]], "relaxed_in": "r²SCAN", "starting_structure": "a calculated one from the Materials Project"}, "values": {"refractive_index_at_long_wavelengths": 2.08, "electronic_permittivity": 4.35, "refractive_index_at_589_nm": 2.16, "refractive_index_at_589_nm_by_polarisation": {"along a": 2.09, "along b": 2.15, "along c": 2.23}, "birefringence_at_long_wavelengths": 0.119, "birefringence_at_589_nm": 0.132, "abbe_number": 20, "onset_of_direct_absorption_at_1_per_μm_eV": 4.0, "onset_above_band_gap_eV": 0.05, "onset_of_direct_absorption_at_10_per_μm_eV": 4.11, "direct_absorption_at_589_nm_per_μm": 0, "efficiency_of_an_ideal_solar_cell_0.5_μm_thick_by_direct_absorption_percent": 0.0}, "ground_state": {"method": "r²SCAN", "program": "dft", "energy_above_hull_meV_per_atom": 0, "magnetic_order": "none"}, "notes_on_the_results": {"notes": ["Every transition is moved up by 1.03 eV, which makes the least direct gap 4.00 eV, as in HSE06. The band gap in HSE06 is 3.96 eV, and without phonons nothing is absorbed between the two.", "The transition across r²SCAN's least direct gap, at a point near k = (0, 0, 0.39), is weak: its Kane energy 2|p|²/m is 0.06 eV, as a mean over polarisations (0.01 along a, 0.11 along b and 0.04 along c). Several states lie at each end, and the Kane energy is summed over those at one end. The first transition at that point whose mean Kane energy is 1 eV or more lies 1.41 eV higher.", "The polarisations' onsets lie close together: their spread, from where one reaches 1 per μm to where all do, is 0.04 eV.", "Up to 11 eV, the mean ε₂, smoothed by 0.1 eV, has peaks of 3.5 at 4.6 eV, 5.4 at 6.3 eV and 5.9 at 7.8 eV."]}, "run_times": {"this_property": ["HSE06 single point with band energies (56 atoms, 12 k-points, bands at 7 k-points): 3.6 min on 32 vCPUs (Intel Xeon).", "r²SCAN single point with independent-particle optics (56 atoms, 24 k-points, 483 bands, k·p interpolation between the k-points): 82 s on 16 vCPUs (AMD EPYC).", "r²SCAN single point with independent-particle optics (56 atoms, 24 k-points, 1 k-point for the optics, 157 empty bands): 93 s on 16 vCPUs (AMD EPYC).", "Together these used 2.7 vCPU-hours."]}}